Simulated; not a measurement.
{"series": "added X (7.1 per nm², or 1/2 for each (1×1) cell of the unreconstructed face), on W(110), with half a layer of O in threefold hollows (2×1)", "what_changes": "the halogen X", "about": "These values are gathered from the members' own records, and the series may have further members that aren't given here. A pair of members is compared in the methods that have both. The methods disagree on it if two put it in opposite orders, each by more than any stated margin, and it's otherwise too close to tell if one is within that margin. Signs are counted likewise. A percentage is null where the mean size is within the margin. Agreement between methods doesn't show that they're right.", "quantities": [{"quantity": "the mean energy of 1/2 X₂(g) → X(surface), in eV", "methods_and_checks": ["r²SCAN+rVV10, on the lowest structures that a search on learned potentials and DFT's relaxations found. A mean or a change counts from the starting surface. RPBE and rev-vdW-DF2 are single points on the r²SCAN+rVV10 structures and lattice, and of those only rev-vdW-DF2 has dispersion. The cell keeps the untreated lattice, so a modified layer can be strained. Energies have no zero-point, thermal or spin–orbit terms, and none is a barrier. Against measurements, r²SCAN+rVV10 overbound atoms on metals by a mean 12% of their bonds (28% for halogens), where RPBE erred by 5%, and its shifts of levels were off by 38%. Both missed our marks."], "members": [{"member": "F", "note": "Back bonds broken in the cell: 2. Added atoms that lie beneath a neighbour: 0. The starting surface's adsorbed O counts among its own atoms, so an O's hop to another site also breaks back bonds. New bonds among the surface's own atoms: 2 W–O. A structure with no broken back bond, and no added atom beneath a neighbour, is within 0.01 eV for each added atom, which is too near to rank.", "r²SCAN+rVV10": -3.94, "RPBE": -3.2, "rev-vdW-DF2": -3.63}, {"member": "Cl", "note": "Back bonds broken in the cell: 8. Added atoms that lie beneath a neighbour: 0. The starting surface's adsorbed O counts among its own atoms, so an O's hop to another site also breaks back bonds. New bonds among the surface's own atoms: 8 W–O.", "r²SCAN+rVV10": -2.19, "RPBE": -1.29, "rev-vdW-DF2": -1.94}], "agreement": {"margin": 0.03, "all methods": {"on_each_member's_sign": {"agree": 2, "disagree": 0}, "on_each_pair's_order": {"agree": 1, "disagree": 0}}, "RPBE against r²SCAN+rVV10": {"on_each_member's_sign": {"agree": 2, "disagree": 0}, "on_each_pair's_order": {"agree": 1, "disagree": 0}, "mean_difference": 0.82, "mean_absolute_difference_as_percent_of_the_mean_size": 26.8, "mean_absolute_difference_in_changes_between_members_as_percent_of_their_mean_size": 9.1}, "rev-vdW-DF2 against r²SCAN+rVV10": {"on_each_member's_sign": {"agree": 2, "disagree": 0}, "on_each_pair's_order": {"agree": 1, "disagree": 0}, "mean_difference": 0.28, "mean_absolute_difference_as_percent_of_the_mean_size": 9.1, "mean_absolute_difference_in_changes_between_members_as_percent_of_their_mean_size": 3.4}}}, {"quantity": "the change of the work function, in eV", "methods_and_checks": ["r²SCAN+rVV10, on the lowest structures that a search on learned potentials and DFT's relaxations found. A mean or a change counts from the starting surface. RPBE and rev-vdW-DF2 are single points on the r²SCAN+rVV10 structures and lattice, and of those only rev-vdW-DF2 has dispersion. The cell keeps the untreated lattice, so a modified layer can be strained. Energies have no zero-point, thermal or spin–orbit terms, and none is a barrier. Against measurements, r²SCAN+rVV10 overbound atoms on metals by a mean 12% of their bonds (28% for halogens), where RPBE erred by 5%, and its shifts of levels were off by 38%. Both missed our marks. A rebuilt layer's shift of levels depends on the structure that its search ended in, which all the methods share. In 76 such layers a second search moved it by a mean 22% (0.24 eV) in r²SCAN+rVV10, and by up to 2 eV, with a change of sign. It moved 78 plain overlayers' shifts by a mean 4%, and seven of those by 0.05 to 0.5 eV."], "members": [{"member": "F", "r²SCAN+rVV10": 1.02, "RPBE": 0.92, "rev-vdW-DF2": 0.93}, {"member": "Cl", "r²SCAN+rVV10": -0.31, "RPBE": -0.32, "rev-vdW-DF2": -0.37}], "agreement": {"margin": 0.03, "all methods": {"on_each_member's_sign": {"agree": 2, "disagree": 0}, "on_each_pair's_order": {"agree": 1, "disagree": 0}}, "RPBE against r²SCAN+rVV10": {"on_each_member's_sign": {"agree": 2, "disagree": 0}, "on_each_pair's_order": {"agree": 1, "disagree": 0}, "mean_difference": -0.055, "mean_absolute_difference_as_percent_of_the_mean_size": 8.3, "mean_absolute_difference_in_changes_between_members_as_percent_of_their_mean_size": 6.8}, "rev-vdW-DF2 against r²SCAN+rVV10": {"on_each_member's_sign": {"agree": 2, "disagree": 0}, "on_each_pair's_order": {"agree": 1, "disagree": 0}, "mean_difference": -0.075, "mean_absolute_difference_as_percent_of_the_mean_size": 11.3, "mean_absolute_difference_in_changes_between_members_as_percent_of_their_mean_size": 2.3}}}, {"quantity": "the energy to take off W(g), in eV", "methods_and_checks": ["r²SCAN+rVV10. Each value is one local removal from the lowest structure that a search found, with ligands from within 5 Å. What stays behind was only relaxed, so a value is an upper bound, and can jump by several eV between members with the atom that was within reach and how well its hole heals. All the methods share those structures, so their agreement doesn't make such a jump a trend in etching. None has been checked against a measurement. RPBE and rev-vdW-DF2 are single points on the r²SCAN+rVV10 structures and lattice, and of those only rev-vdW-DF2 has dispersion. The cell keeps the untreated lattice, so a modified layer can be strained. Energies have no zero-point, thermal or spin–orbit terms, and none is a barrier."], "members": [{"member": "F", "note": "Bonds cut: 6 W–W and 3 W–F.", "r²SCAN+rVV10": 7.94, "RPBE": 6.83, "rev-vdW-DF2": 8.26}, {"member": "Cl", "note": "Bonds cut: 6 W–W, 1 W–O and 2 W–Cl.", "r²SCAN+rVV10": 9.31, "RPBE": 8.16, "rev-vdW-DF2": 9.58}], "agreement": {"margin": 0.03, "all methods": {"on_each_member's_sign": {"agree": 2, "disagree": 0}, "on_each_pair's_order": {"agree": 1, "disagree": 0}}, "RPBE against r²SCAN+rVV10": {"on_each_member's_sign": {"agree": 2, "disagree": 0}, "on_each_pair's_order": {"agree": 1, "disagree": 0}, "mean_difference": -1.13, "mean_absolute_difference_as_percent_of_the_mean_size": 13.1, "mean_absolute_difference_in_changes_between_members_as_percent_of_their_mean_size": 2.9}, "rev-vdW-DF2 against r²SCAN+rVV10": {"on_each_member's_sign": {"agree": 2, "disagree": 0}, "on_each_pair's_order": {"agree": 1, "disagree": 0}, "mean_difference": 0.295, "mean_absolute_difference_as_percent_of_the_mean_size": 3.4, "mean_absolute_difference_in_changes_between_members_as_percent_of_their_mean_size": 3.6}}}, {"quantity": "the energy to take off WO₂X₂(g), in eV", "methods_and_checks": ["r²SCAN+rVV10. Each value is one local removal from the lowest structure that a search found, with ligands from within 5 Å. What stays behind was only relaxed, so a value is an upper bound, and can jump by several eV between members with the atom that was within reach and how well its hole heals. All the methods share those structures, so their agreement doesn't make such a jump a trend in etching. None has been checked against a measurement. RPBE and rev-vdW-DF2 are single points on the r²SCAN+rVV10 structures and lattice, and of those only rev-vdW-DF2 has dispersion. The cell keeps the untreated lattice, so a modified layer can be strained. Energies have no zero-point, thermal or spin–orbit terms, and none is a barrier."], "members": [{"member": "F", "note": "Bonds cut: 6 W–W, 4 W–O and 3 W–F. It had 3 of its 4 ligands, and took 1 from other atoms.", "r²SCAN+rVV10": 6.02, "RPBE": 2.78, "rev-vdW-DF2": 5.03}, {"member": "Cl", "note": "Bonds cut: 6 W–W, 4 W–O and 5 W–Cl. It had 3 of its 4 ligands, and took 1 from other atoms.", "r²SCAN+rVV10": 4.35, "RPBE": 0.41, "rev-vdW-DF2": 3.53}], "agreement": {"margin": 0.03, "all methods": {"on_each_member's_sign": {"agree": 2, "disagree": 0}, "on_each_pair's_order": {"agree": 1, "disagree": 0}}, "RPBE against r²SCAN+rVV10": {"on_each_member's_sign": {"agree": 2, "disagree": 0}, "on_each_pair's_order": {"agree": 1, "disagree": 0}, "mean_difference": -3.59, "mean_absolute_difference_as_percent_of_the_mean_size": 69.2, "mean_absolute_difference_in_changes_between_members_as_percent_of_their_mean_size": 41.9}, "rev-vdW-DF2 against r²SCAN+rVV10": {"on_each_member's_sign": {"agree": 2, "disagree": 0}, "on_each_pair's_order": {"agree": 1, "disagree": 0}, "mean_difference": -0.905, "mean_absolute_difference_as_percent_of_the_mean_size": 17.5, "mean_absolute_difference_in_changes_between_members_as_percent_of_their_mean_size": 10.2}}}, {"quantity": "the energy to take off WOX₄(g), in eV", "methods_and_checks": ["r²SCAN+rVV10. Each value is one local removal from the lowest structure that a search found, with ligands from within 5 Å. What stays behind was only relaxed, so a value is an upper bound, and can jump by several eV between members with the atom that was within reach and how well its hole heals. All the methods share those structures, so their agreement doesn't make such a jump a trend in etching. None has been checked against a measurement. RPBE and rev-vdW-DF2 are single points on the r²SCAN+rVV10 structures and lattice, and of those only rev-vdW-DF2 has dispersion. The cell keeps the untreated lattice, so a modified layer can be strained. Energies have no zero-point, thermal or spin–orbit terms, and none is a barrier."], "members": [{"member": "F", "note": "Bonds cut: 6 W–W, 2 W–O and 7 W–F. It had 3 of its 5 ligands, and took 2 from other atoms.", "r²SCAN+rVV10": 5.36, "RPBE": 1.9, "rev-vdW-DF2": 4.31}, {"member": "Cl", "note": "Bonds cut: 10 W–Cl, 6 W–W and 2 W–O. It had 3 of its 5 ligands, and took 2 from other atoms.", "r²SCAN+rVV10": 6.0, "RPBE": 1.6, "rev-vdW-DF2": 5.14}], "agreement": {"margin": 0.03, "all methods": {"on_each_member's_sign": {"agree": 2, "disagree": 0}, "on_each_pair's_order": {"agree": 0, "disagree": 1}}, "RPBE against r²SCAN+rVV10": {"on_each_member's_sign": {"agree": 2, "disagree": 0}, "on_each_pair's_order": {"agree": 0, "disagree": 1}, "mean_difference": -3.93, "mean_absolute_difference_as_percent_of_the_mean_size": 69.2, "mean_absolute_difference_in_changes_between_members_as_percent_of_their_mean_size": 146.9}, "rev-vdW-DF2 against r²SCAN+rVV10": {"on_each_member's_sign": {"agree": 2, "disagree": 0}, "on_each_pair's_order": {"agree": 1, "disagree": 0}, "mean_difference": -0.955, "mean_absolute_difference_as_percent_of_the_mean_size": 16.8, "mean_absolute_difference_in_changes_between_members_as_percent_of_their_mean_size": 29.7}}}]}